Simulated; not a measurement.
{"formula": "Sr2InGaSe5", "space_group": "Cmc2_1", "property": "band gap under pressure", "method": {"name": "r²SCAN+rVV10, from cells of slightly less and more volume with the shape and atoms relaxed, at 0 K", "program": "dft", "known_error": "In our tests of r²SCAN on nine mostly stiff crystals without moments, the gap's dE/d ln V was on average 1.0 eV from the measured one and its dE/dP 7 meV per GPa, though a soft crystal's error per GPa can be many times that."}, "notes": ["The remaining notes are on the crystal's structure and ground state.", "The gap in r²SCAN+rVV10 is typically 20 to 30% too narrow, by our tests."], "caution": "Some of these results are doubtful; see the notes after them.", "values": {"gap_slope_with_pressure_meV_per_GPa": -25.0, "gap_slope_with_log_volume_eV": 1.08, "least_direct_gap_slope_with_log_volume_eV": 0.43, "hydrostatic_bulk_modulus_GPa": 43.2}, "structure": {"cell": {"a": 4.013, "b": 18.868, "c": 12.443}, "sites": [["Sr", "4a", 0, 0.1136, 0], ["Sr", "4a", 0, 0.1208, 0.3735], ["In", "4a", 0, 0.2213, 0.6537], ["Ga", "4a", 0, 0.4385, 0.2368], ["Se", "4a", 0, 0.0453, 0.627], ["Se", "4a", 0, 0.2835, 0.0059], ["Se", "4a", 0, 0.3155, 0.3011], ["Se", "4a", 0, 0.3581, 0.6839], ["Se", "4a", 0, 0.4974, 0.404]], "relaxed_in": "r²SCAN+rVV10", "starting_structure": "a calculated one from the Alexandria database"}, "ground_state": {"method": "r²SCAN+rVV10", "program": "dft", "energy_above_hull_meV_per_atom": 19, "band_gap_eV": 1.55, "magnetic_order": "none"}, "notes_on_the_results": {"notes": ["With 2% less and more volume (steps of 0.02 in ln V), and the shape and atoms relaxed, the pressure changes by +0.90 and −0.83 GPa, which is a bulk modulus of 43.2 GPa. Each 1% of volume changes a by 0.14%, b by 0.66% and c by 0.20%.", "The r²SCAN+rVV10 gap changes by −22 meV when squeezed and by +21 meV when stretched, so dE/d ln V is 1.08 eV and dE/dP is −25.0 meV per GPa.", "The least direct gap changes by −11 meV when squeezed and by +7 meV when stretched, so its dE/d ln V is 0.43 eV and its dE/dP is −10.0 meV per GPa.", "A slope of under 1 eV in the volume is within the method's error, so even its sign is unsure."]}, "run_times": {"this_property": ["r²SCAN+rVV10 relaxation in a fixed cell, 8 runs (18 atoms, 80 k-points): from 24 s (3 steps) to 1.8 min (5 steps) on 16 vCPUs, summing to 5.6 min.", "r²SCAN+rVV10 single point with band energies, 3 runs (18 atoms, 20 k-points, bands at 55 k-points): 20 to 39 s each on 16 vCPUs, summing to 80 s.", "Together these used 1.8 vCPU-hours."]}}